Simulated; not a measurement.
{"formula": "LaSn3", "space_group": "Pm-3m", "property": "phonon spectrum", "method": {"name": "harmonic phonons by finite displacements in r²SCAN", "program": "The DFT code for the forces and phonopy 4.13 for the interpolation, with our own scripts for the force constants and sums", "known_error": "In our tests on crystals that r²SCAN makes metals without moments, the entropy at 298 K was typically 2% from the measured one and at worst 13% too low (13 crystals), the highest optical frequency at Γ, without any longitudinal shift, typically 4% and at worst 14% (14), and the zone's boundary wasn't tested."}, "notes": ["The force constants are from frozen waves at 5 distinct wavevectors, on a superlattice that is at least 13 Å across. The softest waves were calculated again with more k-points.", "The electrons are smeared by 0.15 eV, which weakens any anomaly that comes from the Fermi surface.", "The sums over the modes are given whether or not the crystal survives to each temperature, and leave out anharmonicity, thermal expansion and the electrons' part.", "The k-points can move a metal's low modes far: in our tests a denser mesh raised one by half in one metal, and made a large imaginary one real in another.", "An instability that the Fermi surface causes between the calculated wavevectors could be missed, as could a weak one to a uniform strain.", "The Debye temperature is that of a Debye spectrum with the same mean frequency, and can lie far from the usual one, which rests on the sound waves.", "The dispersion's lines are in the reciprocal axes of the conventional cell, and run from Γ up to the wave that doubles the primitive cell. A point with * is interpolated, which is least sure for the lowest branches, and can make a real mode imaginary.", "The values leave out spin–orbit coupling.", "The remaining notes are on the crystal's structure and ground state.", "r²SCAN puts grey tin, the reference for Sn, about 0.1 eV per atom too far below white tin, the metal (against the real difference in Mehl et al., arXiv:2010.07168). So a metal's formation energy can be about 0.1 eV too high for each Sn atom, as our fit to measured intermetallics also finds, with a wide scatter. That changes its energy above the hull only where elemental Sn is a competing phase."], "caution": "Some of these results are doubtful; see the notes after them.", "structure": {"cell": {"a": 4.801}, "sites": [["La", "1a", 0, 0, 0], ["Sn", "3c", 0, 0.5, 0.5]], "relaxed_in": "r²SCAN", "starting_structure": "a measured one from the Crystallography Open Database"}, "values": {"has_imaginary_modes": null, "highest_frequency_cm-1": 142, "optical_frequencies_at_gamma_cm-1": [42, 42, 42, 98, 98, 98, 141, 141, 141], "frequencies_at_zone_boundary_cm-1": {"R": [13, 38, 38, 38, 42, 42, 90, 90, 90, 142, 142, 142], "M": [31, 56, 56, 70, 81, 84, 90, 96, 96, 98, 132, 132], "X": [40, 40, 61, 61, 68, 88, 91, 91, 99, 105, 125, 125]}, "dispersion_cm-1": {"(ζ, 0, 0)": {"ζ = 0": [0, 0, 0, 42, 42, 42, 98, 98, 98, 141, 141, 141], "ζ = 1/8*": [16, 16, 28, 44, 44, 47, 98, 98, 98, 138, 139, 139], "ζ = 1/4*": [30, 30, 48, 48, 53, 57, 97, 97, 98, 129, 133, 133], "ζ = 3/8*": [38, 38, 56, 56, 64, 75, 94, 94, 99, 116, 128, 128], "ζ = 1/2": [40, 40, 61, 61, 68, 88, 91, 91, 99, 105, 125, 125]}, "(ζ, ζ, 0)": {"ζ = 0": [0, 0, 0, 42, 42, 42, 98, 98, 98, 141, 141, 141], "ζ = 1/8*": [15, 23, 41, 46, 47, 49, 98, 98, 98, 132, 137, 139], "ζ = 1/4*": [27, 45, 52, 57, 63, 72, 96, 97, 97, 118, 125, 136], "ζ = 3/8*": [33, 55, 63, 64, 71, 78, 93, 96, 99, 109, 123, 133], "ζ = 1/2": [31, 56, 56, 70, 81, 84, 90, 96, 96, 98, 132, 132]}, "(ζ, ζ, ζ)": {"ζ = 0": [0, 0, 0, 42, 42, 42, 98, 98, 98, 141, 141, 141], "ζ = 1/8*": [22, 22, 48, 48, 49, 53, 97, 98, 98, 127, 138, 138], "ζ = 1/4": [40, 40, 54, 54, 61, 89, 94, 97, 97, 98, 135, 135], "ζ = 3/8*": [42, 44, 44, 48, 48, 59, 92, 93, 93, 128, 139, 139], "ζ = 1/2": [13, 38, 38, 38, 42, 42, 90, 90, 90, 142, 142, 142]}}, "density_of_states": {"bin_width_cm-1": 10, "percent_of_modes": [0, 0, 2, 6, 10, 16, 9, 7, 1, 24, 3, 5, 7, 11, 0]}, "mean_frequency_cm-1": 83, "mean_frequency_by_element_cm-1": {"La": 90, "Sn": 80}, "debye_temperature_of_the_mean_frequency_K": 158, "widest_gap_cm-1": 0, "zero_point_energy_meV_per_atom": 15.4, "vibrational_free_energy_meV_per_atom": {"50 K": 13, "100 K": 4, "200 K": -31, "298 K": -77, "600 K": -265, "1000 K": -573}, "vibrational_entropy_J_per_K_mol_atoms": {"50 K": 11.0, "100 K": 24.4, "200 K": 40.5, "298 K": 50.3, "600 K": 67.6, "1000 K": 80.3}, "isochoric_heat_capacity_J_per_K_mol_atoms": {"50 K": 15.9, "100 K": 21.9, "200 K": 24.1, "298 K": 24.6, "600 K": 24.8, "1000 K": 24.9}, "isochoric_specific_heat_at_298_K_J_per_g_K": 0.199, "mean_on_site_force_constant_N_per_m": {"La": 77, "Sn": 51}, "rms_displacement_along_one_axis_at_298_K_Å": null, "rms_displacement_along_one_axis_at_0_K_Å": null}, "measured": ["Measured: Debye temperature 205 K (calorimetric, experimental value quoted from Bucher et al.)."], "ground_state": {"method": "r²SCAN", "program": "dft", "energy_above_hull_meV_per_atom": 3, "magnetic_order": "none"}, "notes_on_the_results": {"notes": ["The mode of 13 cm⁻¹ at R is within the calculation's noise of zero, and so might be imaginary.", "The zone's boundary is listed only where a wave doubles the cell. The softest mode there has 100% of its kinetic energy on Sn. Sn moves furthest.", "The spectrum has no gap wider than 6 cm⁻¹.", "A mode at Γ or on the zone's boundary is too soft, beside the calculation's noise, to be sure of its frequency or that it's real, so the displacements are unsettled and may be far off, and the sums at 50 to 200 K are less sure than the rest."]}, "run_times": {"this_property": ["r²SCAN single point, 2 runs (4 atoms): 11 s (12×12×12 k-mesh) and 16 s (3,456 k-points) on 4 vCPUs (AMD EPYC).", "r²SCAN single point, 9 runs: from 23 s (4 atoms, 12×12×12 k-mesh) to 2.0 min (16 atoms, 432 k-points) on 16 vCPUs (AMD EPYC), summing to 7.7 min.", "phonopy, phonon spectrum and thermal properties from given force constants (4 atoms): 1 s on 4 vCPUs (AMD EPYC).", "phonopy, phonon density of states from given force constants (4 atoms): 1 s on 4 vCPUs (AMD EPYC).", "phonopy, phonon dispersion from given force constants (4 atoms): 2 s on 4 vCPUs (AMD EPYC).", "Together these used 2.1 vCPU-hours."]}}